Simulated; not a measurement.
{"formula": "AgCdInSe3", "space_group": "Cm", "property": "doping limits", "method": {"name": "r²SCAN+rVV10 supercells of the charged native defects, at one k-point, corrected for their size, and set against HSE06's band edges", "program": "VASP 6.6.1, with our DFT code for the band edges and the permittivity, and pydefect 0.10.1 for the correction", "known_error": "Where two crystals' limits differed by 0.75 eV or more, the one with the lower value had reached the higher measured carrier density in 26 of 26 p-type pairs, mostly against three oxides, and 36 of 47 n-type ones, and in wide gaps the limits can be too hopeful by 0.7 eV or more."}, "notes": ["The limits are from vacancies of Ag, Cd, In and Se; interstitial Ag, Cd, In and Se; the antisites Se on Ag, Se on Cd, Se on In, Ag on Se, Cd on Se, Cd on Ag, In on Se, In on Ag, In on Cd, Ag on Cd, Ag on In and Cd on In. Net charges are in brackets, with any spin. With its electrons paired, each is taken at its usual charges, or, if it has none, at growing charges of both signs, up to one that is too great for it, and beyond 4 only as far as its ions' full charges lead. Unpaired electrons are tried where one of those states has a level for them. A listed state needn't be the defect's stable one anywhere in the gap, and at a high charge may include carriers that the host traps beside it. The supercell has 48 atoms, and its images lie 10.5 Å apart. There, at one mean-value k-point, away from Γ, VASP relaxed 134 defect structures with PBEsol, and then, with r²SCAN+rVV10, each defect's best at each charge that it held. A relaxation stops, often at its first step in the second functional, once it is predicted to gain under 4 meV more in the first or 8 meV in the second, and that gain is counted. One that runs out of steps may have up to 50 meV left. The size correction (after Kumagai and Oba) uses a static permittivity of 10.0 to 11.1 by axis, from our DFT code's perturbation theory with r²SCAN. That functional gives this crystal a direct gap of only 0.22 eV, so the permittivity is a rough one, from a coarse k-mesh that avoids the points of high symmetry.", "A limit is the Fermi level at which the first of these native defects costs nothing, and says nothing of whether a dopant dissolves or is shallow.", "The remaining notes are on the crystal's structure and ground state.", "r²SCAN+rVV10 puts Cu's and Ag's filled d levels too high, so such a compound's gap is typically 0.6 to 1.1 eV too narrow, and can close."], "values": {"host_band_gap_eV": 0.74, "p_type_limit_above_valence_band_eV": 0.21, "n_type_limit_below_conduction_band_eV": -0.22, "growth_for_these_limits": "the best for each doping"}, "structure": {"cell": {"a": 14.222, "b": 4.262, "c": 6.125, "beta": 115.62}, "sites": [["Ag", "2a", 0, 0, 0], ["Cd", "2a", 0.3344, 0, 0.3319], ["In", "2a", 0.6626, 0, 0.6458], ["Se", "2a", 0.1652, 0, 0.9042], ["Se", "2a", 0.4988, 0, 0.2459], ["Se", "2a", 0.831, 0, 0.5826]], "relaxed_in": "r²SCAN+rVV10", "starting_structure": "a calculated one, made by putting other elements into a structure from the Materials Project or the Crystallography Open Database and relaxing it with the learned potential PET-OMat"}, "ground_state": {"method": "r²SCAN+rVV10", "program": "our DFT code", "energy_above_hull_meV_per_atom": 14, "magnetic_order": "none"}, "notes_on_the_results": {"notes": ["Aligned by the mean electrostatic potential, HSE06's valence-band top lies 0.35 eV below r²SCAN+rVV10's, and its conduction-band bottom 0.23 eV above r²SCAN+rVV10's, whose gap is 0.16 eV with the supercell's settings. The chemical potentials are bounded by the crystal's competing phases, calculated in our DFT code with r²SCAN+rVV10 at 0 K. Any lower form of its own formula is ignored. These energies put the crystal 14 meV per atom above its competing phases of other formulas, which is within the functional's error, so it is taken as level with them, which narrows the chemical potentials' range or fixes them.", "p-type limit: 0.21 eV, counted from the valence-band top into the gap. With the Fermi level there, Cd on Ag (+) costs nothing. By HSE06's edges that is too near the edge to tell whether p-type doping is hindered. This is with chemical potentials, counted from the elements at 0 K, of −0.16 eV for Ag, −1.40 eV for Cd, −1.73 eV for In and −0.05 eV for Se, in equilibrium with solid CdSe from the Materials Project, solid AgInSe₂ from the Materials Project, solid AgSe₂ (structure by analogy) and solid Ag₂Se from the Materials Project. The limit depends on how stable solid AgSe₂ really is, for which only a predicted structure was used.", "In that growth, with the Fermi level at the valence-band top, the formation energies, in the order in which the donors would pin it, are −0.21 eV for Cd on Ag (+), −0.15 eV for In on Cd (+), 0.15 eV for In on Ag (2+), 0.52 eV for interstitial Ag (+), 1.20 eV for interstitial Cd (2+), 2.35 eV for interstitial In (3+), 1.91 eV for Se on Cd (2+), 1.95 eV for the Se vacancy (2+), 2.98 eV for Ag on Se (3+), 1.03 eV for Se on Ag (+), 4.51 eV for Cd on Se (4+), 2.26 eV for interstitial In (2+, spin 1/2), 3.60 eV for In on Se (3+), 1.26 eV for In on Ag (+, spin 1/2), 1.43 eV for Se on In (+), 4.30 eV for Cd on Se (3+, spin 1/2), 3.09 eV for Ag on Se (2+, spin 1/2), 1.57 eV for Se on Cd (+, spin 1/2), 3.14 eV for Cd on Se (2+), 3.58 eV for In on Se (2+, spin 1/2), 2.18 eV for interstitial Cd (+, spin 1/2), 2.27 eV for Ag on Se (+), 2.41 eV for interstitial In (+), 2.72 eV for the Se vacancy (+, spin 1/2), 3.39 eV for Cd on Se (+, spin 1/2) and 3.42 eV for In on Se (+). Where a defect costs more at a greater charge, by these energies it never takes that charge with the Fermi level in the gap. Cd on Ag (+) has 4 Se at 2.64 to 2.71 Å, where Ag had 4 Se at 2.61 to 2.66 Å.", "n-type limit: −0.22 eV, counted from the conduction-band bottom into the gap, and so inside the band. Only with the Fermi level there would Ag on Cd (−) cost nothing. By HSE06's edges that is too near the edge to tell whether n-type doping is hindered. This is with chemical potentials, counted from the elements at 0 K, of 0.00 eV for Ag, −1.01 eV for Cd, −1.10 eV for In and −0.45 eV for Se, in equilibrium with elemental Ag, solid CdSe from the Materials Project, solid AgInSe₂ from the Materials Project and solid CdIn₂Se₄ from the Materials Project.", "In that growth, with the Fermi level at the conduction-band bottom, the formation energies, in the order in which the acceptors would pin it, are 0.22 eV for Ag on Cd (−), 0.25 eV for Cd on In (−), 0.30 eV for the Ag vacancy (−), 0.96 eV for the Cd vacancy (2−), 1.11 eV for Ag on In (2−), 2.43 eV for the In vacancy (3−), 2.16 eV for the In vacancy (2−, spin 1/2), 1.16 eV for Ag on In (−, spin 1/2), 2.42 eV for the Se vacancy (2−), 1.24 eV for the Cd vacancy (−, spin 1/2), 4.30 eV for Ag on Se (3−), 4.77 eV for In on Se (3−), 6.50 eV for Cd on Se (4−), 1.80 eV for the Se vacancy (−, spin 1/2), 3.60 eV for interstitial Se (2−), 5.52 eV for Cd on Se (3−, spin 1/2), 1.95 eV for In on Cd (−), 4.35 eV for Cd on Se (2−), 4.37 eV for In on Se (2−, spin 1/2), 2.88 eV for Ag on Se (−), 3.14 eV for interstitial Se (−, spin 1/2), 3.56 eV for In on Se (−) and 3.85 eV for Cd on Se (−, spin 1/2). Where a defect costs more at a greater charge, by these energies it never takes that charge with the Fermi level in the gap. Ag on Cd (−) has 4 Se at 2.58 to 2.62 Å, where Cd had 4 Se at 2.61 to 2.68 Å.", "Se on Ag (3+), Se on Ag (2+), Se on Cd (4+), Se on Cd (3+), Se on In (3+), Se on In (2+), In on Se (5+) and In on Se (4+) are left out, since each doesn't hold that charge here, and takes electrons from the valence band or from distant atoms. Ag on Se (2−) is left out, since it doesn't hold that charge here, and gives electrons to the conduction band or to distant atoms. Whether a defect holds a charge was tested only in PBEsol or r²SCAN, so a state that is left out might be held with the Fermi level between r²SCAN's band edge and HSE06's. Both limits lie beyond r²SCAN's own band edges, so such a state could pin the Fermi level sooner. A hole or an electron in a wide orbital that is made of a band's own states is taken to move with that band's edge from r²SCAN to HSE06. The formation energies above include that change, which is 0.35 eV for Cd on Se (3+, spin 1/2)."]}, "run_times": {"this_property": ["Our DFT code, r²SCAN single point, 2 runs (6 atoms): 9 s (60 k-points) and 12 s (243 k-points) on 4 vCPUs.", "Our DFT code, r²SCAN single point with band energies, 4 runs (6 atoms, 135 k-points): from 10 s (bands at 5 k-points) to 32 s (bands at 205 k-points) on 4 vCPUs, summing to 80 s.", "Our DFT code, HSE06 single point with band energies, 2 runs (6 atoms, 135 k-points): 2.5 min (bands at 1 k-point) and 3.6 min (bands at 5 k-points) on 16 vCPUs (AMD EPYC).", "Our DFT code, HSE06 single point (6 atoms, 135 k-points): 2.6 min on 16 vCPUs (AMD EPYC).", "Our DFT code, r²SCAN DFPT permittivity and Born charges with their ground state (6 atoms, 48 k-points): 3.6 min on 4 vCPUs (AMD EPYC).", "Our DFT code, r²SCAN DFPT Γ-point phonons with their ground state (6 atoms, 48 k-points): 4.3 min on 16 vCPUs (AMD EPYC).", "pydefect, finite-size charge corrections, 183 runs: 2 to 3 s each on 4 vCPUs, summing to 7.0 min.", "Its runs, timed or not, include those on the perfect crystal, and any on an element, but not those behind its hull of competing phases."]}}